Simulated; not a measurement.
{"series": "The ions of HfH3X, in the gas", "what_changes": "the ligand X", "about": "These values are gathered from the members' own records, and the series may have further members that aren't given here. A pair of members is compared in the methods that have both. The methods disagree on it if two put it in opposite orders, each by more than any stated margin, and it's otherwise too close to tell if one is within that margin. Signs are counted likewise. A percentage is null where the mean size is within the margin. Agreement between methods doesn't show that they're right.", "quantities": [{"quantity": "the vertical ionisation energy, in eV", "methods_and_checks": ["Single points in PySCF, in a triple-zeta basis with diffuse functions (quadruple zeta for CCSD(T)), on ωB97X-D3(BJ) structures, with a shared spin–orbit shift and, unless the value is vertical, zero-point energy. A member may never have been made. The check that follows covers only the members that are marked as within it. On 24 measured vertical ionisation energies of transition metals' compounds (d⁰ and d¹⁰ halides and oxides, metallocenes and two carbonyls), ωB97M-V is off by a mean of 0.22 eV (2.3%), which passes the limit of 5% that was set beforehand, as do its trends."], "members": [{"member": "HfCpH3 (X = Cp)", "ωB97M-V": 9.76, "PBE0-D3(BJ)": 9.5, "r²SCAN-D4": 9.31, "B2GP-PLYP-D3(BJ)": 9.78, "CCSD(T)": 9.81}, {"member": "HfH4 (X = H)", "ωB97M-V": 11.0, "PBE0-D3(BJ)": 10.69, "r²SCAN-D4": 10.56, "B2GP-PLYP-D3(BJ)": 11.01, "CCSD(T)": 11.13}, {"member": "HfH3Cl (X = Cl)", "ωB97M-V": 11.16, "PBE0-D3(BJ)": 10.84, "r²SCAN-D4": 10.69, "B2GP-PLYP-D3(BJ)": 11.09, "CCSD(T)": 11.18}, {"member": "HfH3(SH) (X = SH, sulfanyl)", "ωB97M-V": 10.49, "PBE0-D3(BJ)": 10.18, "r²SCAN-D4": 10.03, "B2GP-PLYP-D3(BJ)": 10.46, "CCSD(T)": 10.53}], "agreement": {"margin": 0.05, "all methods": {"on_each_member's_sign": {"agree": 4, "disagree": 0}, "on_each_pair's_order": {"agree": 5, "disagree": 0, "too_close_to_tell": 1}}, "PBE0-D3(BJ) against ωB97M-V": {"on_each_member's_sign": {"agree": 4, "disagree": 0}, "on_each_pair's_order": {"agree": 6, "disagree": 0}, "mean_difference": -0.3, "mean_absolute_difference_as_percent_of_the_mean_size": 2.8, "mean_absolute_difference_in_changes_between_members_as_percent_of_their_mean_size": 3.8}, "r²SCAN-D4 against ωB97M-V": {"on_each_member's_sign": {"agree": 4, "disagree": 0}, "on_each_pair's_order": {"agree": 6, "disagree": 0}, "mean_difference": -0.455, "mean_absolute_difference_as_percent_of_the_mean_size": 4.3, "mean_absolute_difference_in_changes_between_members_as_percent_of_their_mean_size": 2.1}, "B2GP-PLYP-D3(BJ) against ωB97M-V": {"on_each_member's_sign": {"agree": 4, "disagree": 0}, "on_each_pair's_order": {"agree": 6, "disagree": 0}, "mean_difference": -0.0175, "mean_absolute_difference_as_percent_of_the_mean_size": 0.3, "mean_absolute_difference_in_changes_between_members_as_percent_of_their_mean_size": 6.6}, "CCSD(T) against ωB97M-V": {"on_each_member's_sign": {"agree": 4, "disagree": 0}, "on_each_pair's_order": {"agree": 5, "disagree": 0, "too_close_to_tell": 1}, "mean_difference": 0.06, "mean_absolute_difference_as_percent_of_the_mean_size": 0.6, "mean_absolute_difference_in_changes_between_members_as_percent_of_their_mean_size": 7.2}}}, {"quantity": "the adiabatic ionisation energy, in eV", "methods_and_checks": ["Single points in PySCF, in a triple-zeta basis with diffuse functions (quadruple zeta for CCSD(T)), on ωB97X-D3(BJ) structures, with a shared spin–orbit shift and, unless the value is vertical, zero-point energy. A member may never have been made. Each ion has the lowest form that any start reached. Other isomers weren't searched for, and may lie lower. The check that follows covers only the members that are marked as within it. On 23 measured adiabatic ionisation energies of transition metals' compounds (small oxides, carbonyls, Cp compounds and three monofluorides), ωB97M-V is off by a mean of 0.22 eV (2.9%), which passes the limit of 5% that was set beforehand, as do its trends."], "members": [{"member": "HfCpH3 (X = Cp)", "note": "HfCpH3⁺ has 1 new H–H contact at a bonding distance (0.81 Å). So this value isn't comparable with an intact ion's.", "ωB97M-V": 7.98, "PBE0-D3(BJ)": 7.79, "r²SCAN-D4": 7.83, "B2GP-PLYP-D3(BJ)": 7.95, "CCSD(T)": 8.01}, {"member": "HfH4 (X = H)", "note": "HfH4⁺ has 1 new H–H contact at a bonding distance (0.77 Å). So this value isn't comparable with an intact ion's.", "ωB97M-V": 8.96, "PBE0-D3(BJ)": 8.85, "r²SCAN-D4": 8.86, "B2GP-PLYP-D3(BJ)": 8.86, "CCSD(T)": 8.93}, {"member": "HfH3Cl (X = Cl)", "note": "HfH3Cl⁺ has 1 new H–H contact at a bonding distance (0.77 Å). So this value isn't comparable with an intact ion's.", "ωB97M-V": 9.07, "PBE0-D3(BJ)": 8.91, "r²SCAN-D4": 8.89, "B2GP-PLYP-D3(BJ)": 8.93, "CCSD(T)": 9.02}, {"member": "HfH3(SH) (X = SH, sulfanyl)", "note": "HfH3(SH)⁺ has 1 new H–H contact at a bonding distance (0.80 Å). So this value isn't comparable with an intact ion's.", "ωB97M-V": 8.91, "PBE0-D3(BJ)": 8.69, "r²SCAN-D4": 8.67, "B2GP-PLYP-D3(BJ)": 8.82, "CCSD(T)": 8.87}], "agreement": {"margin": 0.05, "all methods": {"on_each_member's_sign": {"agree": 4, "disagree": 0}, "on_each_pair's_order": {"agree": 4, "disagree": 0, "too_close_to_tell": 2}}, "PBE0-D3(BJ) against ωB97M-V": {"on_each_member's_sign": {"agree": 4, "disagree": 0}, "on_each_pair's_order": {"agree": 5, "disagree": 0, "too_close_to_tell": 1}, "mean_difference": -0.17, "mean_absolute_difference_as_percent_of_the_mean_size": 1.9, "mean_absolute_difference_in_changes_between_members_as_percent_of_their_mean_size": 10.8}, "r²SCAN-D4 against ωB97M-V": {"on_each_member's_sign": {"agree": 4, "disagree": 0}, "on_each_pair's_order": {"agree": 4, "disagree": 0, "too_close_to_tell": 2}, "mean_difference": -0.168, "mean_absolute_difference_as_percent_of_the_mean_size": 1.9, "mean_absolute_difference_in_changes_between_members_as_percent_of_their_mean_size": 13.6}, "B2GP-PLYP-D3(BJ) against ωB97M-V": {"on_each_member's_sign": {"agree": 4, "disagree": 0}, "on_each_pair's_order": {"agree": 5, "disagree": 0, "too_close_to_tell": 1}, "mean_difference": -0.09, "mean_absolute_difference_as_percent_of_the_mean_size": 1.0, "mean_absolute_difference_in_changes_between_members_as_percent_of_their_mean_size": 10.2}, "CCSD(T) against ωB97M-V": {"on_each_member's_sign": {"agree": 4, "disagree": 0}, "on_each_pair's_order": {"agree": 5, "disagree": 0, "too_close_to_tell": 1}, "mean_difference": -0.0225, "mean_absolute_difference_as_percent_of_the_mean_size": 0.4, "mean_absolute_difference_in_changes_between_members_as_percent_of_their_mean_size": 7.5}}}, {"quantity": "the adiabatic electron affinity, in eV", "methods_and_checks": ["Single points in PySCF, in a triple-zeta basis with diffuse functions (quadruple zeta for CCSD(T)), on ωB97X-D3(BJ) structures, with a shared spin–orbit shift and, unless the value is vertical, zero-point energy. A member may never have been made. Each ion has the lowest form that any start reached. Other isomers weren't searched for, and may lie lower. The check that follows covers only the members that are marked as within it. On 36 measured adiabatic electron affinities of transition metals' compounds (mostly oxides and carbonyls, with only two halides), ωB97M-V is off by a mean of 0.20 eV (9.8%), which passes the limit of 12% that was set beforehand, as do its trends."], "members": [{"member": "HfCpH3 (X = Cp)", "ωB97M-V": 0.34, "PBE0-D3(BJ)": 0.4, "r²SCAN-D4": 0.46, "B2GP-PLYP-D3(BJ)": 0.29, "CCSD(T)": 0.36}, {"member": "HfH4 (X = H)", "note": "It's within the check.", "ωB97M-V": 0.5, "PBE0-D3(BJ)": 0.51, "r²SCAN-D4": 0.58, "B2GP-PLYP-D3(BJ)": 0.39, "CCSD(T)": 0.47}, {"member": "HfH3Cl (X = Cl)", "ωB97M-V": 0.69, "PBE0-D3(BJ)": 0.7, "r²SCAN-D4": 0.75, "B2GP-PLYP-D3(BJ)": 0.6, "CCSD(T)": 0.67}, {"member": "HfH3(SH) (X = SH, sulfanyl)", "ωB97M-V": 0.76, "PBE0-D3(BJ)": 0.79, "r²SCAN-D4": 0.84, "B2GP-PLYP-D3(BJ)": 0.67, "CCSD(T)": 0.74}], "agreement": {"margin": 0.05, "all methods": {"on_each_member's_sign": {"agree": 4, "disagree": 0}, "on_each_pair's_order": {"agree": 6, "disagree": 0}}, "PBE0-D3(BJ) against ωB97M-V": {"on_each_member's_sign": {"agree": 4, "disagree": 0}, "on_each_pair's_order": {"agree": 6, "disagree": 0}, "mean_difference": 0.0275, "mean_absolute_difference_as_percent_of_the_mean_size": 4.8, "mean_absolute_difference_in_changes_between_members_as_percent_of_their_mean_size": 11.7}, "r²SCAN-D4 against ωB97M-V": {"on_each_member's_sign": {"agree": 4, "disagree": 0}, "on_each_pair's_order": {"agree": 6, "disagree": 0}, "mean_difference": 0.085, "mean_absolute_difference_as_percent_of_the_mean_size": 14.8, "mean_absolute_difference_in_changes_between_members_as_percent_of_their_mean_size": 12.4}, "B2GP-PLYP-D3(BJ) against ωB97M-V": {"on_each_member's_sign": {"agree": 4, "disagree": 0}, "on_each_pair's_order": {"agree": 6, "disagree": 0}, "mean_difference": -0.085, "mean_absolute_difference_as_percent_of_the_mean_size": 14.8, "mean_absolute_difference_in_changes_between_members_as_percent_of_their_mean_size": 12.4}, "CCSD(T) against ωB97M-V": {"on_each_member's_sign": {"agree": 4, "disagree": 0}, "on_each_pair's_order": {"agree": 6, "disagree": 0}, "mean_difference": -0.0125, "mean_absolute_difference_as_percent_of_the_mean_size": 3.9, "mean_absolute_difference_in_changes_between_members_as_percent_of_their_mean_size": 10.3}}}, {"quantity": "the peak of the total cross section for ionisation by electrons, in Å²", "methods_and_checks": ["The binary-encounter-Bethe (BEB) model, on PySCF's Hartree–Fock orbitals with its threshold moved to DFT's ionisation energy, or on G₀W₀'s levels from ωB97X-D3(BJ). Both have core potentials beyond Ne. On 1 measured peak cross section of a transition metal's compound, BEB on Hartree–Fock's levels is off by 0.30 Å² (2.0%), but that is too few to judge."], "members": [{"member": "HfCpH3 (X = Cp)", "BEB on Hartree–Fock's levels": 15.9, "BEB on G₀W₀'s levels": 17.8}, {"member": "HfH4 (X = H)", "BEB on Hartree–Fock's levels": 6.94, "BEB on G₀W₀'s levels": 6.92}, {"member": "HfH3Cl (X = Cl)", "BEB on Hartree–Fock's levels": 8.83, "BEB on G₀W₀'s levels": 9.38}, {"member": "HfH3(SH) (X = SH, sulfanyl)", "BEB on Hartree–Fock's levels": 9.58, "BEB on G₀W₀'s levels": 10.5}], "agreement": {"BEB on G₀W₀'s levels against BEB on Hartree–Fock's levels": {"on_each_member's_sign": {"agree": 4, "disagree": 0}, "on_each_pair's_order": {"agree": 6, "disagree": 0}, "mean_difference": 0.838, "mean_absolute_difference_as_percent_of_the_mean_size": 8.2, "mean_absolute_difference_in_changes_between_members_as_percent_of_their_mean_size": 22.2}}}, {"quantity": "the mean static electronic polarisability, in Å³", "methods_and_checks": ["ωB97M-V without its VV10 term, in PySCF, with all electrons in x2c-TZVPPall and diffuse functions. The polarisability is the electronic part alone, from the dipole in small static fields. The check that follows covers only the members that are marked as within it. On 16 measured polarisabilities (of hydrides, halides, three metallocenes and OsO4), ωB97M-V is off by a mean of 0.31 Å³ (3.6%), which passes the limit of 6% that was set beforehand, as do its trends."], "members": [{"member": "HfCpH3 (X = Cp)", "ωB97M-V": 14.3}, {"member": "HfH4 (X = H)", "ωB97M-V": 7.09}, {"member": "HfH3Cl (X = Cl)", "ωB97M-V": 8.77}, {"member": "HfH3(SH) (X = SH, sulfanyl)", "ωB97M-V": 10.1}]}]}